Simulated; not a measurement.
{"formula": "ScCoSi2", "space_group": "Immm", "property": "optical response and colour of a metal", "method": {"name": "r²SCAN", "program": "dft", "known_error": "In our tests on 21 metals, its reflectance near 633 nm missed the measured one by 4 percentage points in the median, but by 19 to 28 in copper, TiN and AuAl₂, and in an earlier test by 38 in VN."}, "notes": ["The spectrum is that of independent particles, without local fields or spin–orbit coupling. The free electrons' damping isn't calculated, but taken as 0.1 eV. The transitions between bands are smeared by 0.1 eV, and their lifetimes, which would smooth peaks and dips, are left out.", "A reflectance is a flat surface's at normal incidence, and the colour is that of its mirror reflection in daylight. They and ε are means over polarisations. The film is free-standing and has that mean ε, and the sunlight is AM1.5G. The sphere is far smaller than the wavelength, and a value for a range is a mean over photon energy. The dip is the lowest clear local minimum from 390 to 750 nm, and its place is only rough.", "The lowest plasmon is taken as the first energy at which ε₁ rises through zero with an ε₂ under 2, or under 5 if that zero is sharp. The strongest peak of energy loss can lie far higher. Over 8 eV ε₁ often grazes zero, so the plasmon can be many eV wide, and another zero could have counted. Its energy hasn't been tested against measurement.", "The remaining notes are on the crystal's structure and ground state.", "r²SCAN puts the magnetic metals Cr, Fe and Co too low in energy beside many of their compounds, so one that has been made can seem unstable, most of all where that element is among its competing phases."], "values": {"unscreened_plasma_energy_of_free_electrons_eV": 3.09, "least_unscreened_plasma_energy_over_polarisations_eV": 2.0, "polarisation_of_plasmon_and_onset": "along a", "lowest_plasmon_eV": 18.66, "interband_onset_eV": null, "reflectance_percent": {"450 nm": 46, "550 nm": 43, "633 nm": 44, "650 nm": 45}, "permittivity_at_633_nm": {"ε1": 5.4, "ε2": 15}, "dip_in_reflectance": {"wavelength_nm": 570, "reflectance_percent": 43}, "interband_ε2": {"0.5 eV": 39, "0.75 eV": 31, "1 eV": 31, "1.25 eV": 23, "1.5 eV": 18, "2 eV": 15, "3 eV": 17, "5 eV": 11}, "colour_CIELAB": {"L*": 72, "a*": 1, "b*": -2, "C*": 2}, "sunlight_absorbed_by_an_opaque_piece_percent": 49, "daylight_through_a_10_nm_film_percent": 29, "width_of_hyperbolic_range_eV": 0.0, "absorption_of_a_small_sphere_in_water_um2_per_um3": {"400 to 700 nm": 12, "700 to 1350 nm": 6.1}, "mean_interband_ε2_from_800_to_2500_nm": 27}, "structure": {"cell": {"a": 3.891, "b": 8.153, "c": 14.66}, "sites": [["Sc", "4g", 0, 0.2369, 0], ["Sc", "4i", 0, 0, 0.2078], ["Co", "8l", 0, 0.2507, 0.3542], ["Si", "4i", 0, 0, 0.4155], ["Si", "4j", 0.5, 0, 0.0785], ["Si", "8l", 0, 0.3396, 0.1981]], "relaxed_in": "r²SCAN", "starting_structure": "a calculated one from the Alexandria database"}, "ground_state": {"method": "r²SCAN", "program": "dft", "energy_above_hull_meV_per_atom": 49, "magnetic_order": "none"}, "notes_on_the_results": {"notes": ["The free electrons' plasma energy is 3.09 eV (4.5 along a, 2.0 along b and 2.1 along c). The plasmon is given for light polarised along a, where the crystal conducts best. That polarisation's ε₁ first rises through zero at 0.99 eV, but with an ε₂ of 17 that is too damped to count as a plasmon. The lowest zero that is sharp, or has little loss, is the plasmon at 18.66 eV.", "For light polarised along a, the ε₂ of the transitions between bands is already over 1 at 0.3 eV, the lowest energy that is looked at, so no onset is given. A clear window, in which it stays under 1 just above the plasmon, is looked for only where the plasmon lies under 5 eV.", "At 633 nm, by axis, ε is 7.2 + 17i along a, 6.7 + 11i along b and 2.4 + 17i along c. Depending on the polarisation, it reflects 46% along a, 39% along b and 49% along c, a contrast of 10 points.", "The absorption of a small sphere of it in water has no strong, clear peak between 0.5 and 5 eV, but rises to 45 μm² per μm³ by 5 eV. The sphere's plasmon needs ε₁ near −3.5 and a small ε₂.", "From 3.72 eV to 5.12 eV, ε₁ is negative for one polarisation and positive for another, and that is the widest of several such stretches. But to count as hyperbolic it has to be larger in size than ε₂ in both, and no such range is 0.05 eV wide. Within that stretch it comes nearest at 4.16 eV, where ε is 1.6 + 11i along a, −1.4 + 14i along b and −1.4 + 12i along c.", "The remaining notes are on the crystal's structure and ground state.", "The crystal lies 49 meV per atom above another structure of this formula, one from our own calculations in space group P6_3/mmc."]}, "run_times": {"this_property": ["r²SCAN single point with independent-particle optics (16 atoms, 288 k-points, 144-point k-mesh for the optics, 186 bands, k·p interpolation between the k-points): 55 s on 16 vCPUs (Intel Xeon)."]}}